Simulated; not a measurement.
{"fragment": "I2", "formula": "I2", "face": "NiSi(010)", "about": "Part of a network of reactions for the thermal atomic layer deposition of NiSi on itself. The slab was cut from the crystal at rev-vdW-DF2's lattice (a = 5.156, b = 3.364, c = 5.600 Å), and is 6.7 Å thick, with its lowest 40% of atoms held and Ni and Si outermost. In rev-vdW-DF2 its surface energy is 16% above that of the lowest face that was tried, (111), at chemical potentials midway between those of the film's equilibria with its two neighbouring solids. In rev-vdW-DF2's tests of this slab with Cl, CO and an adatom, a finer k-mesh than the energies' moved an energy of adsorption by up to 0.01 eV (0.9%), a wider cell (where the site was the same) by 0.05 eV (3.9%), and more held layers by 0.03 eV (2.3%), where the percentages are of those energies' mean size. Large adsorbates in the wide cell also shift the top atoms sideways, by up to 0.5 Å, which those tests don't cover. ", "method": "Plane-wave PAW DFT. rev-vdW-DF2 made the structures and vibrations, from starts that learned potentials proposed, and r²SCAN+rVV10, optB88-vdW and RPBE are single points on those structures. optB88-vdW is close kin to rev-vdW-DF2, so their agreement shows little, and RPBE has no dispersion, so it binds large fragments too weakly. A star marks what is adsorbed. Each fragment is alone in its cell on a clean face, where a film that grows is crowded and rough. Energies are electronic, with no zero-point energy unless they say so. The slab is Ni40Si40, with its lowest 32 atoms held, in a cell of 1.16 nm² by 22.5 Å, with a dipole correction. Its k-mesh is 2×2 shifted for structures and 3×3 shifted for energies, which are extrapolated from a Gaussian smearing of 0.2 eV. Each energy had a search for lower electronic states. rev-vdW-DF2's also tested for a magnet, and the other methods have spin only where it found one. Free molecules and solids were relaxed in rev-vdW-DF2 too, in cells and meshes of their own, and each method has one cutoff for them and the slab. Atoms count as bonded within 1.22 times the sum of their covalent radii plus 0.1 Å, and hollows of different stacking aren't told apart. Wavenumbers are with the slab held still, so by the reduced mass the stretch of a bond to one of its atoms is too low, by up to about half where that atom is much the lighter.", "search": "The learned potential PET-MAD relaxed 40 starts, which were made by docking it at random sites. Another learned potential relaxed 48 more starts. DFT relaxed 2 of the proposed structures.", "known_errors": ["Against 9 binding energies of H, O and small molecules on Ru, Rh and Ir, derived from measurements, the mean absolute error was 0.33 eV (29% of the mean size) in rev-vdW-DF2, 0.49 (43%) in r²SCAN+rVV10, 0.33 (29%) in optB88-vdW and 0.29 (25%) in RPBE. In rev-vdW-DF2, all of them were too strong. RPBE's error is mostly that of NH₃ and two alkanes, which it binds too weakly or not at all. In rev-vdW-DF2, 7 differences between them of over 0.2 eV (0.61 on average) were 25% off, and 100% had the right sign. So rev-vdW-DF2 missed our pass mark (0.2 eV and 25%, with differences under 50% off and 85% right in sign). Trends between faces are barely tested. No measured case had a halogen, a precursor or a large ligand, or was on Mo or a compound.", "A random 75 early fragments were searched again, about three times as hard and from another seed. In rev-vdW-DF2 that found a state over 0.1 eV lower (3% of a mean formation energy) in 6 of them, by at most 0.8 eV. The larger ones among them had had about 50 to 65 starts on PET-MAD, where later ones have 112."], "first_starts_that_became_something_else_on_PET-MAD": {"2 I*": 40}, "outcome": "No minimum was found in which it stays whole. In rev-vdW-DF2 the lowest of its starts relaxed to 2 I*.", "run_times": ["a search for a fragment's poses with the learned potential PET-MAD (82 atoms): 153 s on 16 vCPUs (Intel Xeon).", "relaxations with a learned potential, and not DFT (82 atoms): 8 s on one shared H100.", "rev-vdW-DF2 relaxation of a slab, 3 runs (80 to 82 atoms): 40 to 332 s each on 16 vCPUs (Intel Xeon).", "rev-vdW-DF2 single point on a slab, with a search for lower electronic states, 2 runs (80 atoms): 25 to 288 s each on 16 vCPUs (AMD EPYC, Intel Xeon).", "r²SCAN+rVV10 single point on a slab, with a search for lower electronic states (80 atoms): 243 s on 16 vCPUs (Intel Xeon).", "optB88-vdW single point on a slab, with a search for lower electronic states (80 atoms): 48 s on 16 vCPUs (Intel Xeon).", "RPBE single point on a slab, with a search for lower electronic states (80 atoms): 28 s on 16 vCPUs (AMD EPYC)."]}